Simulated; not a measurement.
{"material": "amorphous SiO₂/largely crystalline HfO₂ with an oxide layer of 50% La and 50% Na, at 10.9×10¹⁴ cations/cm²", "family": "thinner and thicker dipole layers between amorphous silica and largely crystalline hafnia", "design": {"dopant": "Na", "codopant": "La", "share": 50, "cations": 12}, "added_cations_1e14_per_cm2": {"La": 5.44, "Na": 5.44}, "method": "Learned potentials made this structure. NEP89 quenched the two films, and PET-MAD relaxed them, and then, with every mass set to 25 u, melted the middle of the stack at 5000 K, held it at 3200 K for 4.5 ps, cooled it to 1400 K in 9 ps and then to 100 K, and relaxed it. r²SCAN at 500 eV (PAW, Γ point, dipole correction) then relaxed it for up to 12 steps, towards 0.12 eV/Å. Atoms tagged 0 stayed where the potentials put them, and those tagged 2 moved as one body. The undoped stacks' and crystalline oxides' values were calculated beforehand in the DFT code, with the same PAW files. A threshold shift is the vacuum step of a blank, which is the same stack with a layer of HfO₂, less this stack's. The blank's layer has as many cations as this one. What HSE06 adds to the blank is taken from a blank with eight. No cell was tested for whether bonds still join the silica to the hafnia.", "check_against_measurements": "At this dose the method failed its check. With La, Al and Y, mean shifts from the blank were 0.37 V off, where predicting no shift gives 0.29, though the three came out in the measured order. From the stack with no layer, which wasn't the check's zero, they were 0.20 V off. The measured values were interpolated or scaled from other doses, and the other elements and quantities are unchecked at this one. Measured with La alone, in other stacks: −55 mV for each 10¹⁴/cm² (Suarez-Segovia et al., IEEE Electron Device Letters), and −0.35 V from a cap of unknown dose (Sato et al., VLSI Symposium 2008). No measured shift was compared for Na.", "limits": "There is no silicon channel, gate metal or fixed charge, and the layer was put at the interface by hand. The potentials have no explicit long-range electrostatics. PET-MAD's energies favour large dipoles more than r²SCAN's do, so it probably exaggerates differences between layers. The slab's free faces can set its gap. The melt's height is fixed by an assumed volume for each oxide, which the added thickness mostly repeats.", "note": "This is one small glass. Its step scatters from glass to glass by 0.6 to 1.2 V, depending on the layer, so only the mean of many is a prediction. A state's shares are as the DFT code divides it among the atoms, and another division would give other shares.", "zero_of_the_shifts": "The blank only adds HfO₂ to HfO₂, which should shift nothing, yet its vacuum step lies 0.41 ± 0.05 V from that of the stack with no layer, for an unknown cause. So the zero of these shifts is unsure by about that much, and those from the blank were mostly more negative than the measured ones.", "threshold_shift_of_all_cells_V": {"mean": -1.613, "standard_error": 0.081, "cells": 126, "mean_from_the_stack_with_no_layer": -1.198}, "r2SCAN": {"vacuum_step_hafnia_less_silica_eV": -0.596, "slab_gap_eV": 3.745, "highest_filled_state_shares": {"Si": 0.0, "O": 0.94, "Hf": 0.05, "Na": 0.0, "La": 0.0}, "lowest_empty_state_shares": {"Si": 0.01, "O": 0.45, "Hf": 0.47, "Na": 0.03, "La": 0.04}, "threshold_shift_V": -1.13, "largest_force_left_eV_per_angstrom": 0.713, "dopants": {"La": {"effective_coordination_number": 5.42, "oxygen_bond_angstrom": 2.448, "share_of_its_oxygens_on_Si": 0.65, "share_of_its_oxygens_on_Hf": 0.35}, "Na": {"effective_coordination_number": 4.72, "oxygen_bond_angstrom": 2.453, "share_of_its_oxygens_on_Si": 0.72, "share_of_its_oxygens_on_Hf": 0.38}}, "Si_O_Si_bridges": 39, "oxygens_on_one_Si": 19, "O_O_bonds": 0}, "structure_from_the_learned_potentials": {"cell_angstrom": [10.5, 10.5, 30.0], "elements": "Si Si O O O O Si Si O Si Si Si O O Si O O O O O Si Si Si O Si Si O O Si Si O Si O O O O O Si Si O O O O O O O O O O O Si O Si O O O Si O O O Si O O O O O O O O Si Si O O O O O O O O Hf Hf O Hf Hf O O Hf O O Hf Hf O O O Hf O O O O O O O Hf O O Hf Hf Hf Hf O O Hf Hf O O O Hf Hf O O O O O O Hf O O Hf Hf O O O O Hf O O Hf O O O Hf O Hf O Na O Na O O Na O La O O Na La O O La Na La La O O O Na La O", "tags": "010100010111011111010101011000001110111100011011101101011010000110011010122222112222222112211212121211111112222112212221112122121212211111221111111111111111111111111111", "positions_angstrom": [[0.085, 1.847, 6.288], [1.206, 8.356, 9.344], [5.733, 1.923, 8.951], [1.131, 1.988, 10.717], [9.48, 2.924, 5.657], [9.494, 8.159, 6.228], [8.336, 3.964, 6.284], [2.23, 9.439, 11.955], [6.788, 7.422, 5.998], [2.156, 3.192, 10.837], [6.368, 1.859, 10.528], [2.468, 7.042, 15.065], [6.843, 3.628, 5.709], [5.216, 6.231, 11.713], [4.75, 7.71, 11.324], [9.475, 3.86, 12.154], [1.305, 4.641, 11.092], [7.106, 0.418, 10.939], [8.656, 5.58, 6.18], [8.93, 3.907, 14.931], [0.212, 9.227, 6.579], [10.092, 4.617, 10.898], [4.4, 2.756, 8.556], [5.173, 5.259, 17.28], [8.275, 7.118, 6.66], [8.854, 7.272, 9.79], [1.817, 9.415, 10.366], [4.267, 8.167, 5.217], [3.259, 9.254, 5.967], [3.869, 7.798, 8.335], [1.657, 8.867, 5.856], [5.261, 3.991, 5.97], [5.359, 4.393, 14.713], [8.842, 5.838, 10.613], [3.246, 8.078, 11.941], [4.216, 2.88, 5.345], [5.493, 0.064, 16.926], [3.925, 1.582, 12.571], [8.174, 8.411, 14.023], [3.397, 3.349, 9.731], [1.594, 2.156, 5.739], [10.28, 0.24, 6.092], [2.362, 7.375, 8.763], [4.747, 7.929, 9.688], [3.209, 0.159, 12.322], [8.092, 7.309, 8.28], [8.656, 1.745, 9.764], [2.96, 2.928, 12.288], [6.864, 3.32, 11.012], [3.715, 9.208, 7.538], [5.283, 5.673, 15.694], [7.955, 8.402, 10.492], [5.203, 6.975, 5.896], [7.894, 6.931, 13.408], [8.313, 3.641, 7.864], [5.033, 1.641, 11.439], [7.201, 9.419, 11.501], [0.012, 2.103, 7.89], [10.456, 7.496, 9.907], [4.516, 6.73, 7.336], [3.172, 1.799, 6.016], [5.078, 5.465, 5.27], [3.427, 1.845, 7.627], [9.853, 1.429, 14.172], [10.103, 3.988, 9.442], [3.462, 0.288, 5.46], [4.916, 3.97, 7.583], [1.819, 5.914, 14.067], [5.753, 8.854, 11.943], [9.313, 2.744, 8.758], [9.232, 2.376, 15.357], [0.502, 9.185, 8.198], [3.02, 7.357, 18.931], [4.426, 4.25, 22.97], [1.95, 2.494, 24.728], [4.759, 5.999, 24.782], [10.008, 2.492, 24.783], [1.95, 5.997, 24.729], [8.299, 2.583, 20.994], [7.181, 6.309, 17.699], [3.316, 9.496, 23.255], [7.199, 9.498, 24.727], [5.904, 7.745, 24.357], [0.652, 4.242, 24.358], [4.426, 0.747, 22.971], [1.898, 7.747, 22.769], [0.651, 7.743, 24.356], [3.134, 5.984, 21.13], [8.027, 4.857, 18.913], [0.654, 0.743, 24.358], [8.567, 9.495, 23.255], [9.297, 9.638, 17.083], [5.735, 7.45, 18.66], [9.678, 0.744, 22.97], [1.484, 1.816, 17.732], [7.149, 7.743, 22.77], [1.462, 6.901, 16.331], [1.95, 9.495, 24.728], [8.41, 9.54, 21.032], [7.2, 5.998, 24.729], [7.182, 9.135, 15.107], [0.319, 0.688, 19.066], [7.133, 4.297, 20.702], [0.801, 3.368, 19.096], [9.652, 8.267, 14.65], [1.94, 7.687, 20.629], [1.728, 4.211, 20.617], [3.315, 5.999, 23.255], [5.901, 0.746, 24.357], [4.758, 9.496, 24.782], [7.196, 2.495, 24.727], [6.817, 7.96, 20.628], [9.578, 6.354, 19.421], [10.009, 5.993, 24.78], [1.899, 4.246, 22.772], [3.012, 9.293, 20.903], [8.565, 2.493, 23.256], [8.566, 5.994, 23.255], [4.756, 2.499, 24.783], [7.836, 0.54, 18.753], [2.573, 3.003, 16.404], [9.272, 6.292, 17.364], [9.676, 4.242, 22.971], [2.912, 2.608, 21.178], [3.316, 2.498, 23.255], [7.148, 0.745, 22.771], [7.777, 1.712, 15.868], [5.901, 4.247, 24.358], [7.459, 10.445, 16.668], [7.146, 4.247, 22.772], [0.625, 5.864, 20.544], [1.899, 0.748, 22.77], [9.677, 7.745, 22.968], [7.144, 0.735, 20.675], [2.532, 8.583, 14.593], [2.062, 0.03, 16.988], [4.271, 2.704, 19.809], [5.612, 4.158, 19.417], [4.427, 7.748, 22.968], [10.008, 9.493, 24.782], [9.571, 9.76, 19.048], [3.156, 4.365, 19.182], [4.452, 5.962, 19.422], [5.829, 9.67, 20.346], [9.204, 2.602, 18.755], [0.84, 9.76, 12.694], [6.722, 4.83, 9.268], [8.118, 7.778, 19.064], [5.78, 2.135, 20.888], [2.144, 3.652, 14.295], [4.381, 1.589, 14.101], [10.019, 6.038, 15.174], [10.295, 2.199, 16.6], [6.775, 6.375, 15.757], [2.034, 5.042, 17.416], [0.702, 9.904, 15.222], [5.858, 6.173, 20.883], [8.191, 9.54, 12.783], [7.109, 4.829, 12.856], [4.752, 9.357, 14.521], [4.723, 2.373, 16.18], [9.834, 1.174, 11.827], [4.084, 6.697, 15.325], [3.619, 1.513, 18.435], [8.426, 5.998, 21.113], [2.956, 5.754, 12.203], [3.922, 9.58, 18.55], [0.212, 8.155, 19.588]]}, "structure_after_r2SCAN": {"cell_angstrom": [10.5, 10.5, 30.0], "elements": "Si Si O O O O Si Si O Si Si Si O O Si O O O O O Si Si Si O Si Si O O Si Si O Si O O O O O Si Si O O O O O O O O O O O Si O Si O O O Si O O O Si O O O O O O O O Si Si O O O O O O O O Hf Hf O Hf Hf O O Hf O O Hf Hf O O O Hf O O O O O O O Hf O O Hf Hf Hf Hf O O Hf Hf O O O Hf Hf O O O O O O Hf O O Hf Hf O O O O Hf O O Hf O O O Hf O Hf O Na O Na O O Na O La O O Na La O O La Na La La O O O Na La O", "tags": "010100010111011111010101011000001110111100011011101101011010000110011010122222112222222112211212121211111112222112212221112122121212211111221111111111111111111111111111", "positions_angstrom": [[0.085, 1.847, 6.288], [1.181, 8.317, 9.366], [5.733, 1.923, 8.951], [1.116, 2.033, 10.529], [9.48, 2.924, 5.657], [9.494, 8.159, 6.228], [8.336, 3.964, 6.284], [2.309, 9.321, 12.163], [6.788, 7.422, 5.998], [2.141, 3.203, 10.752], [6.354, 1.916, 10.52], [2.483, 7.338, 14.608], [6.843, 3.628, 5.709], [5.386, 6.169, 11.546], [4.832, 7.645, 11.215], [9.614, 3.93, 12.157], [1.359, 4.679, 11.013], [6.943, 0.404, 10.779], [8.656, 5.58, 6.18], [8.779, 4.225, 14.709], [0.212, 9.227, 6.579], [10.14, 4.67, 10.856], [4.4, 2.756, 8.556], [5.074, 5.64, 17.148], [8.275, 7.118, 6.66], [8.856, 7.257, 9.767], [1.612, 9.208, 10.608], [4.267, 8.167, 5.217], [3.259, 9.254, 5.967], [3.869, 7.798, 8.335], [1.657, 8.867, 5.856], [5.261, 3.991, 5.97], [5.262, 4.591, 14.599], [8.817, 5.858, 10.658], [3.335, 7.9, 11.762], [4.216, 2.88, 5.345], [5.413, 0.48, 16.856], [3.849, 1.513, 12.462], [8.107, 8.63, 13.963], [3.448, 3.372, 9.74], [1.594, 2.156, 5.739], [10.28, 0.24, 6.092], [2.362, 7.375, 8.763], [4.865, 7.924, 9.596], [3.372, 0.059, 11.984], [8.092, 7.309, 8.28], [8.715, 1.712, 9.77], [2.846, 2.852, 12.247], [6.96, 3.355, 10.907], [3.715, 9.208, 7.538], [5.216, 5.91, 15.529], [8.077, 8.476, 10.471], [5.203, 6.975, 5.896], [7.949, 7.127, 13.366], [8.313, 3.641, 7.864], [5.124, 1.862, 11.596], [7.198, 9.468, 11.401], [0.012, 2.103, 7.89], [10.457, 7.335, 9.758], [4.516, 6.73, 7.336], [3.172, 1.799, 6.016], [5.078, 5.465, 5.27], [3.427, 1.845, 7.627], [10.009, 1.778, 14.178], [10.073, 4.035, 9.41], [3.462, 0.288, 5.46], [4.916, 3.97, 7.583], [1.737, 6.125, 13.834], [5.822, 8.779, 11.89], [9.313, 2.744, 8.758], [9.126, 2.718, 15.202], [0.502, 9.185, 8.198], [3.045, 7.999, 18.852], [4.314, 4.836, 22.851], [1.837, 3.081, 24.609], [4.646, 6.586, 24.662], [9.896, 3.078, 24.663], [1.837, 6.583, 24.609], [7.981, 3.113, 20.856], [7.15, 6.786, 17.468], [3.203, 10.083, 23.136], [7.086, 10.084, 24.607], [5.791, 8.332, 24.237], [0.54, 4.828, 24.238], [4.314, 1.334, 22.852], [1.786, 8.333, 22.65], [0.539, 8.329, 24.237], [3.06, 6.563, 21.011], [7.927, 5.42, 18.776], [0.542, 1.329, 24.238], [8.454, 10.082, 23.135], [9.279, 10.142, 16.914], [5.759, 7.825, 18.521], [9.566, 1.33, 22.851], [1.278, 2.394, 17.536], [7.036, 8.329, 22.65], [1.538, 7.614, 15.895], [1.837, 10.081, 24.609], [8.376, 10.044, 20.898], [7.088, 6.584, 24.61], [7.117, 9.357, 15.06], [0.258, 1.194, 18.931], [7.077, 4.966, 20.59], [0.659, 3.863, 19.05], [9.576, 8.55, 14.604], [1.877, 8.248, 20.5], [1.628, 4.781, 20.472], [3.202, 6.585, 23.136], [5.789, 1.332, 24.238], [4.645, 10.082, 24.662], [7.084, 3.081, 24.607], [6.889, 8.378, 20.489], [9.578, 6.904, 19.179], [9.897, 6.58, 24.66], [1.786, 4.832, 22.652], [2.897, 9.884, 20.832], [8.453, 3.079, 23.137], [8.453, 6.58, 23.135], [4.643, 3.085, 24.664], [7.758, 0.986, 18.596], [2.283, 3.565, 16.115], [9.282, 6.709, 17.146], [9.564, 4.828, 22.852], [2.866, 3.233, 21.056], [3.203, 3.084, 23.135], [7.036, 1.331, 22.651], [7.676, 1.968, 15.545], [5.788, 4.833, 24.239], [7.373, 10.814, 16.528], [7.034, 4.834, 22.653], [0.546, 6.442, 20.418], [1.786, 1.334, 22.651], [9.564, 8.331, 22.848], [7.057, 1.186, 20.524], [2.628, 8.804, 13.879], [1.966, 0.69, 16.707], [4.095, 3.249, 19.579], [5.5, 4.638, 19.498], [4.315, 8.334, 22.849], [9.896, 10.08, 24.662], [9.514, 10.277, 18.877], [3.012, 4.997, 18.987], [4.386, 6.5, 19.339], [5.823, 9.985, 20.237], [9.039, 3.131, 18.667], [0.918, 10.117, 12.746], [6.591, 4.94, 9.294], [8.127, 8.299, 18.812], [5.351, 2.012, 20.306], [1.311, 3.525, 13.956], [4.136, 1.386, 14.023], [10.015, 6.332, 14.974], [10.013, 2.794, 16.576], [6.663, 6.653, 15.548], [2.418, 5.703, 16.958], [0.729, 10.085, 15.196], [5.786, 6.701, 20.836], [8.127, 9.743, 12.718], [7.2, 4.9, 12.76], [4.864, 9.625, 14.316], [4.351, 2.608, 15.901], [9.928, 1.21, 11.812], [3.989, 6.907, 15.073], [3.376, 2.137, 18.186], [8.379, 6.661, 20.946], [3.252, 5.473, 12.308], [4.002, 10.251, 18.711], [0.191, 8.678, 19.38]]}, "run_times": ["melt and quench of 2 cells with the learned potential PET-MAD, 64 runs (168 atoms): 3,001 to 10,819 s each on 4 vCPUs (AMD EPYC, Intel Xeon).", "r²SCAN relaxation, 126 runs (168 atoms): 140 to 1,086 s each on 16 vCPUs (AMD EPYC, Intel Xeon).", "HSE06 single point, 4 runs (168 atoms): 629 to 934 s each on 16 vCPUs (AMD EPYC, Intel Xeon)."]}